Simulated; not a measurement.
{"material": "amorphous Ta₆₆N₃₄", "nominal_atomic_percent": {"N": 34.0, "Ta": 66.0}, "how_its_cells_were_made": "The learned potential PET-MAD-S 1.6 cooled 6 melts of about 100 atoms (starting temperature 4200 to 4500 K) at 93 to 300 K/ps, with its pressure corrected to DFT's, to 45% of their starting temperature, and then to 300 K in a few ps. VASP, in r²SCAN at one k-point, without spin, then relaxed each glass's atoms and volume at 0 K. Springs keep nitrogen atoms from pairing while a cell is hot, so a real melt might lose that nitrogen as gas. So fast a quench leaves more disorder than a real glass has, and the composition may really crystallise or unmix.", "cell": "Number 5 of 6. One cell's values scatter about the glass's.", "atoms_in_the_cell": {"N": 34, "Ta": 66}, "structure": {"method": "A learned potential's quench, relaxed in r²SCAN by VASP.", "cubic_cell_side_angstrom": 11.22, "positions_angstrom": {"N": [[5.51, 4.11, 11.07], [6.36, 6.09, 3.11], [6.71, 11.19, 2.91], [1.21, 2.96, 3.28], [4.59, 9.65, 10.73], [0.15, 6.9, 10.5], [4.97, 9.73, 6.7], [11.12, 4.32, 9.09], [8.13, 3.94, 7.06], [8.42, 11.14, 7.19], [0.5, 6.21, 2.06], [10.7, 9.19, 3.23], [9.33, 5.31, 3.73], [11.02, 9.88, 6.41], [6.91, 6.22, 6.01], [6.4, 8.64, 2.92], [4.21, 6.4, 1.25], [8.97, 8.58, 1.14], [10.89, 2.71, 6.7], [5.46, 2.7, 7.14], [3.08, 7.36, 9.76], [7.65, 0.73, 10.93], [8.8, 5.95, 9.26], [7.54, 2.34, 4.92], [2.73, 1.42, 6.94], [2.25, 8.87, 7.65], [10.71, 0.32, 8.39], [4.16, 4.81, 8.53], [1.85, 4.18, 0.32], [10.53, 3.13, 1.05], [9.49, 0.26, 2.06], [8.11, 8.67, 9.18], [9.05, 5.92, 0.8], [1.46, 9.56, 0.14]], "Ta": [[5.55, 2.65, 5.0], [5.36, 7.68, 6.48], [3.41, 3.45, 6.86], [3.99, 9.48, 8.68], [0.24, 10.46, 1.74], [3.15, 6.56, 7.86], [6.12, 8.28, 10.05], [4.76, 0.6, 7.23], [3.31, 3.6, 3.6], [10.77, 6.32, 8.48], [9.39, 3.3, 5.3], [7.35, 5.28, 10.64], [2.24, 4.18, 9.41], [10.21, 0.72, 6.4], [9.75, 8.91, 5.01], [4.4, 7.47, 3.19], [1.55, 10.87, 7.38], [0.77, 7.92, 6.54], [9.78, 7.18, 2.57], [9.06, 4.18, 2.0], [5.33, 5.33, 4.78], [5.53, 4.69, 1.91], [5.59, 10.0, 4.51], [9.93, 6.24, 5.54], [0.72, 4.58, 6.87], [5.0, 1.23, 2.41], [0.29, 10.97, 10.17], [3.03, 11.03, 0.27], [4.58, 5.89, 10.43], [8.14, 9.95, 10.93], [7.33, 7.5, 4.42], [0.12, 2.28, 8.75], [6.88, 9.86, 7.67], [1.25, 8.39, 9.56], [9.38, 7.49, 10.54], [3.27, 8.2, 0.48], [2.1, 1.24, 2.58], [6.15, 4.86, 7.35], [10.6, 1.85, 3.1], [2.5, 5.52, 1.81], [1.04, 2.18, 0.27], [7.4, 1.99, 7.09], [5.65, 9.81, 1.4], [3.73, 2.9, 0.45], [7.72, 1.83, 2.95], [7.19, 7.25, 1.47], [5.65, 0.29, 10.09], [1.19, 2.27, 5.3], [3.11, 8.95, 5.58], [3.17, 9.95, 2.86], [6.88, 2.53, 0.32], [0.85, 10.51, 4.55], [5.22, 3.03, 9.25], [2.49, 5.98, 5.09], [8.34, 9.92, 2.71], [2.83, 1.41, 9.25], [9.87, 9.54, 8.24], [8.03, 7.11, 7.64], [3.38, 0.74, 4.91], [7.83, 0.18, 5.16], [0.01, 5.18, 0.37], [1.25, 7.77, 3.38], [8.72, 0.91, 9.12], [8.95, 3.81, 8.88], [0.31, 4.74, 3.68], [9.55, 1.47, 0.45]]}}, "density": {"method": "The volume that VASP's r²SCAN gave after the learned potential's quench.", "known_error": "Against 31 measured amorphous metals it was 3% high on average, and its root-mean-square error in a change was 9%.", "g_per_cm3": 14.6}, "resistivity": {"method": "Calculated by the Kubo–Greenwood formula, in r²SCAN without spin, by our plane-wave PAW DFT code, at 500 eV on a shifted 3×3×3 mesh. The formula's delta function is broadened to a half-width of 0.1 eV at 1/e of its height. The conductivity is averaged over the axes. The structure is VASP's relaxed one, with no thermal motion, so the temperature enters only by the Fermi function. Spin–orbit coupling, localisation beyond the cell, and a real sample's impurities, voids and surfaces are left out.", "known_error": "It narrowly missed our bar on 93 measured amorphous metals with under 40% of Mn, Fe and Co. It was about 10% low on average, and the root-mean-square error of the logarithm was 26% (32% among films), against 53% for one constant. By a split made afterwards, the 71 that are based on transition metals give 21% against 28%, with 83% of clearly different pairs in the right order, where our bar is 85%. All ten that measure over 300 µΩ cm came out at 0.4 to 0.7 of that. Only one of the 93 held nitrogen, and none was a boride or phosphide of an early transition metal.", "cautions": ["Some of these results are doubtful; see the notes after them."], "at_300_k_microohm_cm": 234.0, "at_other_broadenings_microohm_cm": {"0.05 eV": 280.0, "0.2 eV": 226.0, "0.4 eV": 215.0}, "notes_on_the_results": {"cautions": ["In this cell, the program found no broadening at which the conductivity is level at 300 K.", "The ten checked alloys that were calculated at over 200 µΩ cm came out at 0.5 to 1.4 of their measured values, and mostly too low."]}}, "density_of_states": {"method": "Our sums over the same levels, in r²SCAN without spin, by our plane-wave PAW DFT code, each broadened by exp(−x²/s²) with s = 0.15 eV, and counting both spins.", "known_error": "It wasn't checked against measurements. A measured Sommerfeld coefficient is larger than the bare one, by the electrons' coupling to vibrations and spins.", "at_the_fermi_level_per_ev_and_atom": 0.42}, "run_times": ["r²SCAN ground state and Kubo–Greenwood sums in our DFT code (100 atoms): 228 s on 16 vCPUs (AMD EPYC)."]}